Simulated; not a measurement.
{"formula": "Sn3TeSeS", "space_group": "P2_1/m", "property": "band gap", "method": {"name": "HSE06, without phonons or spin–orbit coupling, but for the values that name the coupling", "program": "dft"}, "notes": ["HSE06's band edges were sought on its k-mesh, at points where the ground state's bands lie at or near their edges, and where its own levels pointed to a narrower gap. So a place that symmetry doesn't fix is usually taken from those bands, and is only rough.", "The change that spin–orbit coupling makes to the gap is from HSE06 made self-consistent with it.", "Coordinates of k are in the reciprocal axes of the conventional cell."], "values": {"band_gap_eV": 0.56, "gap_type": "indirect", "valence_top_at": "Γ", "conduction_bottom_at": "near k = (0, 0.33, 0)", "least_direct_gap_eV": 1.05, "least_direct_gap_at": "Γ", "band_gap_with_spin_orbit_eV": 0.53, "least_direct_gap_with_spin_orbit_eV": 0.99}, "structure": {"cell": {"a": 8.571, "b": 4.185, "c": 9.903, "beta": 106.61}, "sites": [["Sn", "2e", 0.0357, 0.25, 0.2821], ["Sn", "2e", 0.2833, 0.25, 0.9641], ["Sn", "2e", 0.5888, 0.25, 0.4051], ["Te", "2e", 0.7488, 0.25, 0.7776], ["Se", "2e", 0.1882, 0.25, 0.5662], ["S", "2e", 0.5789, 0.25, 0.137]], "relaxed_in": "r²SCAN+rVV10", "starting_structure": "a calculated one from the Alexandria database"}, "ground_state": {"method": "r²SCAN+rVV10", "program": "dft", "energy_above_hull_meV_per_atom": 41, "band_gap_eV": 0.37, "band_gap_with_spin_orbit_eV": 0.34, "magnetic_order": "none"}, "notes_on_the_results": {"on_the_method": {"known_error": "In our tests on 27 semiconductors to which it gave under 1 eV, HSE06 missed the measured gap by 0.2 eV on average."}}, "run_times": {"this_property": ["HSE06 single point with band energies, 2 runs (12 atoms): 17 s (12 k-points, bands at 1 k-point) and 48 s (48 k-points, bands at 5 k-points) on 16 vCPUs (AMD EPYC).", "HSE06+SOC single point with band energies (12 atoms, 12 k-points, bands at 1 k-point): 73 s on 32 vCPUs (AMD EPYC).", "Together these used 56 vCPU-minutes."]}}